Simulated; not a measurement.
{"formula": "La3NpP2N8", "space_group": "P-3m1", "property": "Mössbauer parameters", "of": {"nucleus": "237Np"}, "method": {"name": "r²SCAN", "program": "dft", "known_error": "In our tests its isomer shifts missed 6 measured ones by 6 mm/s on average, of a range of 92."}, "notes": ["The parameters are for atoms at rest. They are calculated with harder PAW data than usual. Velocities are for the γ ray of 59.54 keV. The coupling is eQVzz, for the ground level's tabulated quadrupole moment Q of +3886 mb (Stone, IAEA, INDC(NDS)-0833, 2021).", "The isomer shift is against NpAl₂, from the density at the nucleus by a straight line that is fitted to the measured shifts of 6 sites. So few sites, of which only one is in a metal, make the known error itself unsure. The one of Np(VI) was missed by 16 mm/s when it was left out of the fit. We haven't compared this nucleus's calculated couplings with measured ones.", "Spin–orbit coupling is left out, which can move the gradients at and beside Np. In our tests it moved some heavy elements' by next to nothing, and Bi's in Bi₂Se₃ by over half.", "The gradients are those of the magnetic state, whose order, uneven filling of the orbitals or slight distortion can give a site a gradient or an asymmetry that the structure's symmetry forbids.", "The remaining notes are on the crystal's structure and ground state.", "A partly filled 5f shell has several states in r²SCAN, and a calculation can end in one that is up to 0.1 eV per atom above the lowest, with another gap and another ranking of the magnetic orders.", "The ground state's moments on neptunium are the spins alone, without the orbital moments that spin–orbit coupling brings. The real moments on neptunium, and their order, may be quite different, or they may vanish.", "r²SCAN puts the filled 5f levels of neptunium too high and the empty ones too low, so the real gap may be much wider than r²SCAN's.", "The ground state's two gaps alone don't show whether spin–orbit coupling has inverted the bands.", "With spin–orbit coupling a gap in r²SCAN is usually too narrow, unless the bands are inverted, so it needn't be nearer the real one than the gap without.", "r²SCAN can choose the wrong magnetic order, or give one to a crystal that really has none."], "caution": "The crystal's structure or ground state is in some doubt; see the notes after the results.", "values": {"sites": {"Np": {"isomer_shift_mm_per_s": -36, "quadrupole_coupling_mm_per_s": null}}}, "structure": {"cell": {"a": 5.63, "c": 7.103}, "sites": [["La", "1a", 0, 0, 0], ["La", "2d", "1/3", "2/3", 0.3216], ["Np", "1b", 0, 0, 0.5], ["P", "2d", "1/3", "2/3", 0.7862], ["N", "2d", "1/3", "2/3", 0.0106], ["N", "6i", 0.1771, 0.8229, 0.694]], "relaxed_in": "r²SCAN", "starting_structure": "a calculated one from the Alexandria database"}, "ground_state": {"method": "r²SCAN", "program": "dft", "energy_above_hull_meV_per_atom": 26, "magnetic_order": "antiferromagnetic", "kind_of_order_is_decided_in_this_method": false}, "notes_on_the_results": {"notes": ["At Np the calculation gives a quadrupole coupling eQVzz of −24.60 mm/s, from Vzz = −12.6 along c and η = 0, with Vzz in 10²¹ V/m².", "No quadrupole coupling is given as a value, since the f shell may be partly filled, and this calculation can't be relied on for which of its orbitals are filled.", "No hyperfine field is given, since at Np it usually comes mostly from the 5f electrons' orbital moment, which needs spin–orbit coupling.", "The remaining notes are on the crystal's structure and ground state.", "The magnetic order is undecided, since the lowest states are too close to rank with confidence.", "The gap depends on the order: in r²SCAN and on the same k-points, another state, with a net moment of 2.0 μB per formula unit, has a gap that is 0.07 eV narrower."]}, "run_times": {"this_property": ["r²SCAN single point with electric field gradients (28 atoms, 144 k-points, spin-polarised, 800 eV cutoff): 66 s on 16 vCPUs (Intel Xeon)."]}}